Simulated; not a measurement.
{"formula": "BaGaSb", "space_group": "P3m1", "property": "electric field gradients and quadrupole couplings", "method": {"name": "r²SCAN+rVV10", "program": "dft", "known_error": "In our tests on 74 crystals, 83 quadrupole couplings of various elements lay typically 10% from the measured ones, and within 25% four times in five, though small ones can be far off."}, "notes": ["The gradients are for atoms at rest. Vzz is the tensor's principal value of largest size. A coupling is the size of eQVzz/h, for the isotope's tabulated quadrupole moment Q (Stone, IAEA, INDC(NDS)-0833, 2021).", "Spin–orbit coupling is left out, which can move the gradients at and beside Sb. In our tests it moved some heavy elements' by next to nothing, and Bi's in Bi₂Se₃ by over half."], "caution": "The crystal's structure or ground state is in some doubt; see the notes after the results.", "structure": {"cell": {"a": 4.557, "c": 5.302}, "sites": [["Ba", "1a", 0, 0, 0], ["Ga", "1b", "1/3", "2/3", 0.3628], ["Sb", "1c", "2/3", "1/3", 0.5585]], "relaxed_in": "r²SCAN+rVV10", "starting_structure": "a calculated one from the Alexandria database"}, "values": {"sites": {"Ba": {"Vzz_1e21_V_per_m2": 3.24, "asymmetry": 0.0, "isotope": "137Ba", "quadrupole_coupling_size_MHz": 18.5, "highest_NQR_line_MHz": 9.23}, "Ga": {"Vzz_1e21_V_per_m2": -3.19, "asymmetry": 0.0, "isotope": "69Ga", "quadrupole_coupling_size_MHz": 13.2, "highest_NQR_line_MHz": 6.59}, "Sb": {"Vzz_1e21_V_per_m2": -11.1, "asymmetry": 0.0, "Vzz_axis": "along c", "isotope": "121Sb", "quadrupole_coupling_size_MHz": 146, "highest_NQR_line_MHz": 43.7}}}, "ground_state": {"method": "r²SCAN+rVV10", "program": "dft", "energy_above_hull_meV_per_atom": 60, "magnetic_order": "none"}, "notes_on_the_results": {"notes": ["By Löwdin's projections, Sb's p orbital along the axis of Vzz holds 1.26 electrons, and the two across it 1.12 each on average. These counts move charge from anions to cations, so they compare only between sites with like neighbours, and to about 0.03 electron. In our tests an imbalance of under 0.2 electron followed the gradient poorly.", "The remaining notes are on the crystal's structure and ground state.", "In r²SCAN+rVV10, a gap as narrow as this crystal's is often half the real one, or less."]}, "run_times": {"this_property": ["r²SCAN+rVV10 single point with electric field gradients (3 atoms, 448 k-points): 8 s on 4 vCPUs (AMD EPYC).", "r²SCAN+rVV10 single point (3 atoms, 448 k-points): 8 s on 4 vCPUs (AMD EPYC).", "Together these used 64 vCPU-seconds."]}}